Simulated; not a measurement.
{"material": "amorphous Si₀.₆Pr₀.₄O₁.₈ on GaN", "family": "amorphous insulators on GaN and silicon carbide", "design": {"channel": "GaN", "host": "Si", "guest": "Pr", "share": 0.4, "nitrogen": 0}, "what": "one cell of amorphous Si₀.₆Pr₀.₄O₁.₈", "formula": "Pr16O72Si24", "method": "Quenched from the melt with the learned potential PET-MAD, which also gave the vibrations, and relaxed with its cell in r²SCAN (our DFT code). The gap with vibrations is from one snapshot, so its difference from the gap at rest is noisy. A gap is at Γ. It passes over one filled level for every 20 anions, and up to as many empty ones that are spread over fewer than ten atoms. The optical permittivity is from r²SCAN in VASP.", "check_against_measurements": {"summary": "Barriers for holes were compared with 18 photoemission values from three groups, mostly of simple oxides on GaN. A change of insulator within one group's values was 0.63 eV off, against 1.03 eV for predicting no change, but among the metal oxides alone it was hardly better than predicting no change. Barriers for electrons failed the same check (1.6 eV off, no better than no change), and oxynitrides, the interface's own dipole and the other properties are unchecked.", "properties": {"barrier for holes": {"bar": "missed, with an error in a change of 0.63 eV, where 0.5 was allowed and predicting no change gives 1.03", "least_change_taken_as_resolved": "0.65 eV"}}, "failed": {"barrier for electrons": "an error in a change of 1.63 eV, against a bar of 0.50 and 1.60 for predicting no change"}}, "known_limit": "Against 12 measured cases on GaN and SiC, ten of this method's conduction edges were within about 0.8 eV, as often high as low. MgO's was about 3 eV too low, and that of an oxide of Al and Ti 1.5 eV too high. So a change in the barrier for electrons between insulators was no better than predicting none. Where our DFT code holds a lanthanide's 4f shell in the core, it uses pslibrary's PAW files with an added f projector. That projector was set by agreement with VASP, so a repeat in VASP isn't wholly independent.", "caveats": ["The learned potential treated Pr as La. DFT has Pr with its 4f shell in the core, so the edges leave out any 4f levels.", "By our own rule, a cell is partly crystallised if its cations' strongest Bragg peak is over half a perfect crystal's. Glassy ones have 0.15 to 0.4 of it, and some lie between.", "The hybrid's gaps of these glasses can miss those of real films by about 2 eV either way. Silica's is 9.9 eV against a measured 8.9 (Afanas'ev and Stesmans, 2000), and MgO's barriers on GaN are 2.3 eV for holes and 0.1 for electrons, against a measured 1.2 and 2.8 (Supardan and colleagues, 2019)."], "quench_ps": 13.8, "partly_crystallised": false, "density_g_cm3": 4.08, "optical_permittivity_zz": 2.919, "gap_ev": {"r2scan": 4.784, "hse06": 5.847, "dielectric_dependent_pbe0": 7.486, "dielectric_dependent_pbe0_with_vibrations": 7.406}, "cations": {"Pr": {"anions_around": 7.25, "median_bond_angstrom": 2.495}, "Si": {"anions_around": 4.042, "median_bond_angstrom": 1.628}}, "largest_force_left_ev_angstrom": 0.029, "structure_from_learned_potential": {"lattice_angstrom": [[11.895, 0.0, 0.0], [0.0, 11.895, 0.0], [0.0, 0.0, 11.895]], "sites_fractional": [["O", 0.7425, 0.5316, 0.6858], ["Pr", 0.1226, 0.3995, 0.8061], ["Pr", 0.0382, 0.2607, 0.2792], ["Pr", 0.9887, 0.6594, 0.7415], ["Si", 0.7008, 0.778, 0.2997], ["O", 0.4159, 0.4116, 0.1164], ["O", 0.8587, 0.1962, 0.3725], ["O", 0.3838, 0.1045, 0.9035], ["Si", 0.8476, 0.274, 0.8758], ["O", 0.0004, 0.5267, 0.9054], ["O", 0.5087, 0.9539, 0.4912], ["Si", 0.5175, 0.1199, 0.9316], ["Pr", 0.2456, 0.5658, 0.1626], ["O", 0.1434, 0.4313, 0.3204], ["O", 0.0353, 0.0721, 0.9031], ["O", 0.6099, 0.679, 0.7521], ["O", 0.1795, 0.6945, 0.3201], ["O", 0.3175, 0.7834, 0.8209], ["O", 0.9138, 0.4397, 0.094], ["Pr", 0.9969, 0.7785, 0.2075], ["Si", 0.9315, 0.8395, 0.9058], ["Si", 0.8384, 0.4281, 0.6665], ["Pr", 0.5592, 0.3823, 0.9711], ["Pr", 0.3756, 0.1699, 0.7225], ["O", 0.6939, 0.8544, 0.4178], ["O", 0.4639, 0.3162, 0.5624], ["Si", 0.0225, 0.5066, 0.0373], ["O", 0.8574, 0.9507, 0.8633], ["O", 0.1393, 0.4328, 0.049], ["Pr", 0.5339, 0.1781, 0.4402], ["O", 0.9743, 0.0313, 0.6839], ["Si", 0.2065, 0.446, 0.4389], ["O", 0.9836, 0.8579, 0.028], ["O", 0.0446, 0.6135, 0.1188], ["O", 0.4654, 0.756, 0.4119], ["O", 0.8645, 0.7363, 0.5844], ["Si", 0.4589, 0.7624, 0.2747], ["O", 0.9761, 0.282, 0.9237], ["Si", 0.4122, 0.8506, 0.4975], ["O", 0.0646, 0.1731, 0.4755], ["Si", 0.4088, 0.4768, 0.7588], ["O", 0.0466, 0.8352, 0.8281], ["Si", 0.6468, 0.9396, 0.517], ["Si", 0.6482, 0.5541, 0.7893], ["O", 0.0752, 0.1775, 0.1027], ["O", 0.8039, 0.3464, 0.5673], ["O", 0.1841, 0.5991, 0.7852], ["O", 0.9627, 0.9134, 0.4577], ["Si", 0.3019, 0.1294, 0.3377], ["Si", 0.7978, 0.3714, 0.0984], ["O", 0.2442, 0.6856, 0.9912], ["O", 0.6695, 0.8673, 0.628], ["O", 0.8056, 0.8092, 0.2264], ["O", 0.5455, 0.4591, 0.7662], ["O", 0.225, 0.017, 0.3065], ["Si", 0.2787, 0.6561, 0.8635], ["O", 0.5472, 0.5107, 0.4781], ["O", 0.3314, 0.1349, 0.4683], ["O", 0.5824, 0.8125, 0.2313], ["O", 0.1599, 0.561, 0.4979], ["O", 0.1861, 0.2345, 0.9184], ["O", 0.4897, 0.9273, 0.7794], ["O", 0.3825, 0.8687, 0.2352], ["O", 0.3409, 0.3655, 0.7947], ["O", 0.199, 0.1643, 0.6533], ["O", 0.6837, 0.435, 0.1294], ["O", 0.426, 0.1258, 0.2752], ["Pr", 0.6654, 0.6713, 0.549], ["Si", 0.3796, 0.8691, 0.7307], ["Si", 0.7497, 0.2208, 0.2948], ["O", 0.0188, 0.2781, 0.6687], ["O", 0.6545, 0.3095, 0.3402], ["O", 0.9586, 0.4893, 0.6657], ["O", 0.8409, 0.1533, 0.8133], ["O", 0.2351, 0.2293, 0.2746], ["O", 0.3881, 0.5729, 0.8552], ["Pr", 0.8665, 0.1637, 0.5631], ["Si", 0.9346, 0.0509, 0.8091], ["Si", 0.439, 0.4451, 0.5267], ["Si", 0.1161, 0.6727, 0.4356], ["O", 0.8235, 0.2727, 0.1889], ["O", 0.5612, 0.2087, 0.8391], ["O", 0.4198, 0.7936, 0.6213], ["O", 0.8476, 0.7409, 0.8697], ["O", 0.6872, 0.0678, 0.5219], ["O", 0.8191, 0.3681, 0.7882], ["O", 0.3094, 0.0182, 0.0976], ["O", 0.2892, 0.8847, 0.4683], ["O", 0.6767, 0.5308, 0.9164], ["O", 0.6813, 0.6496, 0.3414], ["Pr", 0.1851, 0.8966, 0.9572], ["Pr", 0.3121, 0.2346, 0.0826], ["Pr", 0.1492, 0.983, 0.5526], ["Si", 0.2683, 0.9406, 0.2015], ["O", 0.5911, 0.0081, 0.9654], ["O", 0.0902, 0.7595, 0.547], ["O", 0.1839, 0.353, 0.5356], ["O", 0.3818, 0.5145, 0.6311], ["O", 0.7666, 0.2987, 0.9832], ["O", 0.9785, 0.6883, 0.3993], ["Pr", 0.5482, 0.0163, 0.161], ["Pr", 0.6618, 0.8589, 0.8235], ["O", 0.5134, 0.1895, 0.0541], ["O", 0.1725, 0.861, 0.1524], ["Pr", 0.5614, 0.4871, 0.2756], ["Si", 0.1164, 0.2435, 0.5819], ["Si", 0.9549, 0.7872, 0.4991], ["Si", 0.0698, 0.1899, 0.9694], ["O", 0.2862, 0.9633, 0.7032], ["O", 0.4318, 0.6423, 0.2237], ["O", 0.6759, 0.109, 0.2684], ["O", 0.3448, 0.451, 0.4219]]}, "structure_after_r2scan": {"lattice_angstrom": [[11.734, -0.401, -0.011], [-0.401, 11.874, -0.347], [-0.011, -0.347, 11.943]], "sites_fractional": [["O", 0.7347, 0.5229, 0.6922], ["Pr", 0.107, 0.4278, 0.798], ["Pr", 0.0427, 0.2555, 0.2757], ["Pr", 0.9626, 0.6713, 0.7556], ["Si", 0.7001, 0.7765, 0.3057], ["O", 0.4454, 0.3816, 0.11], ["O", 0.8627, 0.2084, 0.3741], ["O", 0.3479, 0.0653, 0.9196], ["Si", 0.8608, 0.2701, 0.8685], ["O", 0.9716, 0.5428, 0.9035], ["O", 0.5113, 0.9498, 0.4895], ["Si", 0.493, 0.0721, 0.9199], ["Pr", 0.2278, 0.6151, 0.1468], ["O", 0.1523, 0.4281, 0.3044], ["O", 0.0553, 0.0844, 0.8826], ["O", 0.6169, 0.6755, 0.7635], ["O", 0.1707, 0.7047, 0.3204], ["O", 0.3014, 0.8178, 0.8145], ["O", 0.9229, 0.4305, 0.0919], ["Pr", 0.9903, 0.7943, 0.2273], ["Si", 0.9287, 0.8587, 0.9291], ["Si", 0.83, 0.4236, 0.6713], ["Pr", 0.5738, 0.3537, 0.9655], ["Pr", 0.3383, 0.1898, 0.7606], ["O", 0.7004, 0.8495, 0.4295], ["O", 0.4636, 0.3194, 0.561], ["Si", 0.0089, 0.5244, 0.0302], ["O", 0.8637, 0.9632, 0.8687], ["O", 0.1362, 0.476, 0.0205], ["Pr", 0.5406, 0.1744, 0.4571], ["O", 0.977, 0.0174, 0.67], ["Si", 0.2199, 0.4479, 0.4219], ["O", 0.9789, 0.891, 0.0516], ["O", 0.0236, 0.6326, 0.1188], ["O", 0.4642, 0.7412, 0.425], ["O", 0.8596, 0.7344, 0.586], ["Si", 0.4591, 0.7468, 0.2877], ["O", 0.9929, 0.2878, 0.9146], ["Si", 0.4115, 0.8441, 0.5047], ["O", 0.0641, 0.1665, 0.4636], ["Si", 0.4001, 0.499, 0.7483], ["O", 0.0411, 0.8417, 0.8495], ["Si", 0.6477, 0.9372, 0.5246], ["Si", 0.6454, 0.551, 0.7997], ["O", 0.0957, 0.1884, 0.0881], ["O", 0.7874, 0.3292, 0.5794], ["O", 0.162, 0.6245, 0.7785], ["O", 0.9723, 0.8848, 0.4338], ["Si", 0.3052, 0.1219, 0.3441], ["Si", 0.806, 0.3547, 0.0978], ["O", 0.247, 0.7145, 0.9798], ["O", 0.6625, 0.8697, 0.6354], ["O", 0.801, 0.8124, 0.2277], ["O", 0.5269, 0.4615, 0.7838], ["O", 0.2245, 0.0002, 0.3167], ["Si", 0.2683, 0.6856, 0.8483], ["O", 0.5669, 0.5005, 0.4695], ["O", 0.3319, 0.1231, 0.4741], ["O", 0.58, 0.8083, 0.2442], ["O", 0.1812, 0.5653, 0.4844], ["O", 0.2128, 0.2529, 0.913], ["O", 0.4892, 0.9626, 0.7932], ["O", 0.3807, 0.848, 0.2531], ["O", 0.307, 0.3972, 0.7667], ["O", 0.1931, 0.1706, 0.639], ["O", 0.6922, 0.4151, 0.1265], ["O", 0.4319, 0.1291, 0.285], ["Pr", 0.6622, 0.668, 0.5513], ["Si", 0.3777, 0.8997, 0.732], ["Si", 0.7509, 0.2175, 0.2963], ["O", 0.0242, 0.2893, 0.6531], ["O", 0.6542, 0.3029, 0.3379], ["O", 0.9519, 0.4941, 0.6656], ["O", 0.8568, 0.1522, 0.7933], ["O", 0.2361, 0.2127, 0.2818], ["O", 0.3776, 0.6103, 0.8287], ["Pr", 0.8749, 0.1622, 0.5597], ["Si", 0.9463, 0.049, 0.7964], ["Si", 0.451, 0.4434, 0.5191], ["Si", 0.1175, 0.6679, 0.4363], ["O", 0.8275, 0.2598, 0.1861], ["O", 0.5282, 0.1811, 0.8412], ["O", 0.423, 0.811, 0.6341], ["O", 0.833, 0.7591, 0.8928], ["O", 0.6933, 0.0672, 0.5314], ["O", 0.8261, 0.3665, 0.7937], ["O", 0.3257, 0.9984, 0.1226], ["O", 0.2873, 0.8657, 0.4724], ["O", 0.6829, 0.5213, 0.92], ["O", 0.6793, 0.6475, 0.3402], ["Pr", 0.1938, 0.9142, 0.9696], ["Pr", 0.3276, 0.2162, 0.0996], ["Pr", 0.1579, 0.9882, 0.5383], ["Si", 0.2731, 0.9178, 0.2169], ["O", 0.5778, 0.9765, 0.9726], ["O", 0.0881, 0.7541, 0.5511], ["O", 0.1881, 0.3554, 0.513], ["O", 0.4082, 0.5317, 0.6184], ["O", 0.7779, 0.2776, 0.9777], ["O", 0.9755, 0.6615, 0.4036], ["Pr", 0.542, 0.0059, 0.1653], ["Pr", 0.6656, 0.8619, 0.8293], ["O", 0.508, 0.1556, 0.046], ["O", 0.1772, 0.8377, 0.1531], ["Pr", 0.5634, 0.4719, 0.2667], ["Si", 0.1211, 0.2491, 0.5669], ["Si", 0.9561, 0.7699, 0.4974], ["Si", 0.091, 0.2042, 0.9562], ["O", 0.2952, 0.9901, 0.6891], ["O", 0.426, 0.6268, 0.2268], ["O", 0.6791, 0.0971, 0.2765], ["O", 0.3599, 0.4467, 0.4112]]}, "run_times": ["r²SCAN and HSE06 on the channel's crystal in our DFT code (4 atoms): 11 s on 16 vCPUs (Intel Xeon).", "melt, quench and vibrations of the glass with PET-MAD, 6 runs (112 atoms): 1,250 to 3,687 s each on 4 vCPUs (AMD EPYC, Intel Xeon).", "r²SCAN relaxation of the glass in our DFT code, 6 runs (112 atoms): 266 to 708 s each on 16 vCPUs (Intel Xeon).", "levels of the glass in our DFT code, once with HSE06 and twice with dielectric-dependent PBE0, 6 runs (112 atoms): 241 to 460 s each on 16 vCPUs (AMD EPYC, Intel Xeon).", "melt and quench of the insulator on the channel with PET-MAD, 10 runs (289 atoms): 926 to 1,959 s each on 16 vCPUs (AMD EPYC, Intel Xeon).", "r²SCAN relaxation of the stack in our DFT code, 10 runs (379 atoms): 460 to 1,160 s each on 16 vCPUs (AMD EPYC, Intel Xeon)."]}